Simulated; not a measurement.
{"series": "Wet etching by peracetic acid, as an oxidant, with 3 further water molecules: Si(OH)₃ bound to a larger piece of Si or SiGe", "what_changes": "the group that leaves", "about": "These values are gathered from the members' own records, and the series may have further members that aren't given here. A pair of members is compared in the methods that have both. The methods disagree on it if two put it in opposite orders, each by more than any stated margin, and it's otherwise too close to tell if one is within that margin. Signs are counted likewise. A percentage is null where the mean size is within the margin. Agreement between methods doesn't show that they're right.", "quantities": [{"quantity": "the free-energy barrier at 25 °C, in kJ/mol, as the largest rise from the separate reactants, their complex or an intermediate", "methods_and_checks": ["Each cluster is a free molecule, whose name gives the bond that breaks after a dash, or as atoms 1 and 2 of its SMILES, and one step's rate isn't a film's etch rate. The functionals' values are def2-TZVPD single points by PySCF 2.15.1, in SMD water unless another continuum is named, on B3LYP-D4's structures, which a learned potential proposed, and with B3LYP-D4's vibrations. Any CCSD(T) is Psi4 1.11's DLPNO, with MP2's correction to the basis limit and ωB97M-V's solvation. The separate reactants are the cluster alone, and the etchant with its waters, each at 1 mol/L but for water, which is pure. Every method's barrier is along the path whose top is the lowest found by ωB97M-V, though it may start from a minimum beside that path, and every method's highest free energy is on that same path, which needn't be the lowest by the other methods. These calculations missed their check against measurements. ωB97M-V's barriers are 13 kJ/mol (17%) off on average for molecules in water, and order 49 of 53 clearly different pairs rightly, but its differences are about as far off as the measured ones are large. Against films' etch rates it's 27 kJ/mol (30%) off for Si, Ge and their compounds, and 44 (54%) too low for metals' oxides. It orders only 24 of 35 clear pairs of films rightly, and wrongly makes nitride faster than silica in dilute HF, and Ge slower than Si in H₂O₂.", "In our oxidations by peroxides, ωB97M-V is on average 14 kJ/mol (about 12% of the barrier) above CCSD(T) at 100 highest saddles whose O–O is over 1.7 Å, by up to 49, but on average level with it at 292 shorter ones. So a barrier with a long O–O is probably too high, and its choice between two mechanisms with unlike O–O lengths is unreliable.", "The products' complex is the lowest oxidised form that was found, which may lie further steps beyond the last saddle."], "members": [{"member": "Si(OH)₃–SiH₃", "note": "Oxidation in several steps.", "ωB97M-V": 83.9, "PBE0-D3(BJ)": 82.4, "r²SCAN-D4": 75.1, "LC-ωPBE-D3(BJ)": 92.2, "CCSD(T)": 94.6, "ωB97M-V in C-PCM": 87.0}, {"member": "Si(OH)₃–SiH₂SiH₃", "note": "Oxidation in several steps.", "ωB97M-V": 74.4, "PBE0-D3(BJ)": 64.4, "r²SCAN-D4": 55.7, "LC-ωPBE-D3(BJ)": 90.0, "ωB97M-V in C-PCM": 78.4}, {"member": "Si(OH)₃–SiH(SiH₃)₂", "note": "Oxidation in several steps.", "ωB97M-V": 68.3, "PBE0-D3(BJ)": 67.5, "r²SCAN-D4": 58.8, "LC-ωPBE-D3(BJ)": 84.4, "ωB97M-V in C-PCM": 76.3}, {"member": "Si(OH)₃–Si(SiH₃)₃", "note": "Oxidation in several steps.", "ωB97M-V": 68.5, "PBE0-D3(BJ)": 69.0, "r²SCAN-D4": 57.6, "LC-ωPBE-D3(BJ)": 84.3, "ωB97M-V in C-PCM": 80.2}, {"member": "Si(OH)₃–Si(SiH₃)₂GeH₃", "note": "Oxidation in several steps.", "ωB97M-V": 68.5, "PBE0-D3(BJ)": 68.7, "r²SCAN-D4": 57.3, "LC-ωPBE-D3(BJ)": 83.5, "ωB97M-V in C-PCM": 78.2}, {"member": "Si(OH)₃–Si(SiH₃)(GeH₃)₂", "note": "Oxidation in several steps.", "ωB97M-V": 70.6, "PBE0-D3(BJ)": 74.9, "r²SCAN-D4": 65.2, "LC-ωPBE-D3(BJ)": 85.0, "ωB97M-V in C-PCM": 80.5}, {"member": "Si(OH)₃–Si(GeH₃)₃", "note": "Oxidation in several steps.", "ωB97M-V": 71.5, "PBE0-D3(BJ)": 72.2, "r²SCAN-D4": 62.0, "LC-ωPBE-D3(BJ)": 86.1, "ωB97M-V in C-PCM": 87.2}, {"member": "Si(OH)₃–Ge(SiH₃)₃", "note": "Oxidation in several steps.", "ωB97M-V": 74.1, "PBE0-D3(BJ)": 70.7, "r²SCAN-D4": 59.2, "LC-ωPBE-D3(BJ)": 89.4, "ωB97M-V in C-PCM": 80.8}, {"member": "Si(OH)₃–Ge(GeH₃)₃", "note": "Oxidation in several steps.", "ωB97M-V": 68.4, "PBE0-D3(BJ)": 67.0, "r²SCAN-D4": 56.8, "LC-ωPBE-D3(BJ)": 85.9, "ωB97M-V in C-PCM": 93.0}], "agreement": {"margin": 4.0, "all methods": {"on_each_member's_sign": {"agree": 9, "disagree": 0}, "on_each_pair's_order": {"agree": 4, "disagree": 9, "too_close_to_tell": 23}}, "PBE0-D3(BJ) against ωB97M-V": {"on_each_member's_sign": {"agree": 9, "disagree": 0}, "on_each_pair's_order": {"agree": 8, "disagree": 2, "too_close_to_tell": 26}, "mean_difference": -1.27, "mean_absolute_difference_as_percent_of_the_mean_size": 3.5, "mean_absolute_difference_in_changes_between_members_as_percent_of_their_mean_size": 79.4}, "r²SCAN-D4 against ωB97M-V": {"on_each_member's_sign": {"agree": 9, "disagree": 0}, "on_each_pair's_order": {"agree": 8, "disagree": 0, "too_close_to_tell": 28}, "mean_difference": -11.2, "mean_absolute_difference_as_percent_of_the_mean_size": 15.5, "mean_absolute_difference_in_changes_between_members_as_percent_of_their_mean_size": 81.8}, "LC-ωPBE-D3(BJ) against ωB97M-V": {"on_each_member's_sign": {"agree": 9, "disagree": 0}, "on_each_pair's_order": {"agree": 13, "disagree": 0, "too_close_to_tell": 23}, "mean_difference": 14.7, "mean_absolute_difference_as_percent_of_the_mean_size": 20.5, "mean_absolute_difference_in_changes_between_members_as_percent_of_their_mean_size": 47.5}, "ωB97M-V in C-PCM against ωB97M-V": {"on_each_member's_sign": {"agree": 9, "disagree": 0}, "on_each_pair's_order": {"agree": 7, "disagree": 3, "too_close_to_tell": 26}, "mean_difference": 10.4, "mean_absolute_difference_as_percent_of_the_mean_size": 14.4, "mean_absolute_difference_in_changes_between_members_as_percent_of_their_mean_size": 140.6}}}, {"quantity": "the path's highest free energy above the separate reactants at 25 °C, in kJ/mol", "methods_and_checks": ["Each cluster is a free molecule, whose name gives the bond that breaks after a dash, or as atoms 1 and 2 of its SMILES, and one step's rate isn't a film's etch rate. The functionals' values are def2-TZVPD single points by PySCF 2.15.1, in SMD water unless another continuum is named, on B3LYP-D4's structures, which a learned potential proposed, and with B3LYP-D4's vibrations. Any CCSD(T) is Psi4 1.11's DLPNO, with MP2's correction to the basis limit and ωB97M-V's solvation. The separate reactants are the cluster alone, and the etchant with its waters, each at 1 mol/L but for water, which is pure. Every method's barrier is along the path whose top is the lowest found by ωB97M-V, though it may start from a minimum beside that path, and every method's highest free energy is on that same path, which needn't be the lowest by the other methods. These calculations missed their check against measurements. ωB97M-V's barriers are 13 kJ/mol (17%) off on average for molecules in water, and order 49 of 53 clearly different pairs rightly, but its differences are about as far off as the measured ones are large. Against films' etch rates it's 27 kJ/mol (30%) off for Si, Ge and their compounds, and 44 (54%) too low for metals' oxides. It orders only 24 of 35 clear pairs of films rightly, and wrongly makes nitride faster than silica in dilute HF, and Ge slower than Si in H₂O₂.", "In our oxidations by peroxides, ωB97M-V is on average 14 kJ/mol (about 12% of the barrier) above CCSD(T) at 100 highest saddles whose O–O is over 1.7 Å, by up to 49, but on average level with it at 292 shorter ones. So a barrier with a long O–O is probably too high, and its choice between two mechanisms with unlike O–O lengths is unreliable.", "The products' complex is the lowest oxidised form that was found, which may lie further steps beyond the last saddle."], "members": [{"member": "Si(OH)₃–SiH₃", "ωB97M-V": 83.9, "PBE0-D3(BJ)": 82.4, "r²SCAN-D4": 75.1, "LC-ωPBE-D3(BJ)": 92.2, "CCSD(T)": 94.6, "ωB97M-V in C-PCM": 87.0}, {"member": "Si(OH)₃–SiH₂SiH₃", "ωB97M-V": 74.4, "PBE0-D3(BJ)": 64.4, "r²SCAN-D4": 55.7, "LC-ωPBE-D3(BJ)": 90.0, "ωB97M-V in C-PCM": 78.4}, {"member": "Si(OH)₃–SiH(SiH₃)₂", "ωB97M-V": 68.3, "PBE0-D3(BJ)": 67.5, "r²SCAN-D4": 58.8, "LC-ωPBE-D3(BJ)": 84.4, "ωB97M-V in C-PCM": 76.3}, {"member": "Si(OH)₃–Si(SiH₃)₃", "ωB97M-V": 68.5, "PBE0-D3(BJ)": 69.0, "r²SCAN-D4": 57.6, "LC-ωPBE-D3(BJ)": 84.3, "ωB97M-V in C-PCM": 80.2}, {"member": "Si(OH)₃–Si(SiH₃)₂GeH₃", "ωB97M-V": 68.5, "PBE0-D3(BJ)": 68.7, "r²SCAN-D4": 57.3, "LC-ωPBE-D3(BJ)": 83.5, "ωB97M-V in C-PCM": 78.2}, {"member": "Si(OH)₃–Si(SiH₃)(GeH₃)₂", "ωB97M-V": 70.6, "PBE0-D3(BJ)": 74.9, "r²SCAN-D4": 65.2, "LC-ωPBE-D3(BJ)": 85.0, "ωB97M-V in C-PCM": 80.5}, {"member": "Si(OH)₃–Si(GeH₃)₃", "ωB97M-V": 71.5, "PBE0-D3(BJ)": 72.2, "r²SCAN-D4": 62.0, "LC-ωPBE-D3(BJ)": 86.1, "ωB97M-V in C-PCM": 87.2}, {"member": "Si(OH)₃–Ge(SiH₃)₃", "ωB97M-V": 74.1, "PBE0-D3(BJ)": 70.7, "r²SCAN-D4": 59.2, "LC-ωPBE-D3(BJ)": 89.4, "ωB97M-V in C-PCM": 80.8}, {"member": "Si(OH)₃–Ge(GeH₃)₃", "ωB97M-V": 68.4, "PBE0-D3(BJ)": 67.0, "r²SCAN-D4": 56.8, "LC-ωPBE-D3(BJ)": 85.9, "ωB97M-V in C-PCM": 93.0}], "agreement": {"margin": 4.0, "all methods": {"on_each_member's_sign": {"agree": 9, "disagree": 0}, "on_each_pair's_order": {"agree": 4, "disagree": 9, "too_close_to_tell": 23}}, "PBE0-D3(BJ) against ωB97M-V": {"on_each_member's_sign": {"agree": 9, "disagree": 0}, "on_each_pair's_order": {"agree": 8, "disagree": 2, "too_close_to_tell": 26}, "mean_difference": -1.27, "mean_absolute_difference_as_percent_of_the_mean_size": 3.5, "mean_absolute_difference_in_changes_between_members_as_percent_of_their_mean_size": 79.4}, "r²SCAN-D4 against ωB97M-V": {"on_each_member's_sign": {"agree": 9, "disagree": 0}, "on_each_pair's_order": {"agree": 8, "disagree": 0, "too_close_to_tell": 28}, "mean_difference": -11.2, "mean_absolute_difference_as_percent_of_the_mean_size": 15.5, "mean_absolute_difference_in_changes_between_members_as_percent_of_their_mean_size": 81.8}, "LC-ωPBE-D3(BJ) against ωB97M-V": {"on_each_member's_sign": {"agree": 9, "disagree": 0}, "on_each_pair's_order": {"agree": 13, "disagree": 0, "too_close_to_tell": 23}, "mean_difference": 14.7, "mean_absolute_difference_as_percent_of_the_mean_size": 20.5, "mean_absolute_difference_in_changes_between_members_as_percent_of_their_mean_size": 47.5}, "ωB97M-V in C-PCM against ωB97M-V": {"on_each_member's_sign": {"agree": 9, "disagree": 0}, "on_each_pair's_order": {"agree": 7, "disagree": 3, "too_close_to_tell": 26}, "mean_difference": 10.4, "mean_absolute_difference_as_percent_of_the_mean_size": 14.4, "mean_absolute_difference_in_changes_between_members_as_percent_of_their_mean_size": 140.6}}}, {"quantity": "the free energy of the whole reaction with the neutral reagent, between separate molecules with no explicit water at 25 °C, in kJ/mol", "methods_and_checks": ["Each cluster is a free molecule, whose name gives the bond that breaks after a dash, or as atoms 1 and 2 of its SMILES, and one step's rate isn't a film's etch rate. The functionals' values are def2-TZVPD single points by PySCF 2.15.1, in SMD water unless another continuum is named, on B3LYP-D4's structures, which a learned potential proposed, and with B3LYP-D4's vibrations. Any CCSD(T) is Psi4 1.11's DLPNO, with MP2's correction to the basis limit and ωB97M-V's solvation. The separate reactants are the cluster alone, and the etchant with its waters, each at 1 mol/L but for water, which is pure.", "Against eight measured equilibria, ωB97M-V's net reactions are 28 kJ/mol (109%) too favourable for the four in which HF replaces a borate's OH, and 6 (47%) off on average for the rest."], "members": [{"member": "Si(OH)₃–SiH₃", "ωB97M-V": -550.3, "PBE0-D3(BJ)": -522.1, "r²SCAN-D4": -530.3, "LC-ωPBE-D3(BJ)": -539.9, "CCSD(T)": -558.4, "ωB97M-V in C-PCM": -550.5}, {"member": "Si(OH)₃–SiH₂SiH₃", "ωB97M-V": -537.2, "PBE0-D3(BJ)": -509.2, "r²SCAN-D4": -517.2, "LC-ωPBE-D3(BJ)": -527.5, "CCSD(T)": -544.6, "ωB97M-V in C-PCM": -537.5}, {"member": "Si(OH)₃–SiH(SiH₃)₂", "ωB97M-V": -523.0, "PBE0-D3(BJ)": -495.8, "r²SCAN-D4": -503.4, "LC-ωPBE-D3(BJ)": -513.7, "CCSD(T)": -529.7, "ωB97M-V in C-PCM": -522.8}, {"member": "Si(OH)₃–Si(SiH₃)₃", "ωB97M-V": -510.7, "PBE0-D3(BJ)": -483.0, "r²SCAN-D4": -490.5, "LC-ωPBE-D3(BJ)": -500.4, "CCSD(T)": -517.0, "ωB97M-V in C-PCM": -510.8}, {"member": "Si(OH)₃–Si(SiH₃)₂GeH₃", "ωB97M-V": -516.2, "PBE0-D3(BJ)": -488.5, "r²SCAN-D4": -496.0, "LC-ωPBE-D3(BJ)": -505.7, "CCSD(T)": -523.2, "ωB97M-V in C-PCM": -513.2}, {"member": "Si(OH)₃–Si(SiH₃)(GeH₃)₂", "ωB97M-V": -515.9, "PBE0-D3(BJ)": -488.4, "r²SCAN-D4": -496.0, "LC-ωPBE-D3(BJ)": -505.7, "CCSD(T)": -523.0, "ωB97M-V in C-PCM": -512.1}, {"member": "Si(OH)₃–Si(GeH₃)₃", "ωB97M-V": -518.5, "PBE0-D3(BJ)": -490.7, "r²SCAN-D4": -498.9, "LC-ωPBE-D3(BJ)": -508.2, "ωB97M-V in C-PCM": -515.6}, {"member": "Si(OH)₃–Ge(SiH₃)₃", "ωB97M-V": -443.3, "PBE0-D3(BJ)": -420.6, "r²SCAN-D4": -426.2, "LC-ωPBE-D3(BJ)": -436.3, "CCSD(T)": -446.7, "ωB97M-V in C-PCM": -440.1}, {"member": "Si(OH)₃–Ge(GeH₃)₃", "ωB97M-V": -454.4, "PBE0-D3(BJ)": -431.0, "r²SCAN-D4": -436.4, "LC-ωPBE-D3(BJ)": -446.8, "ωB97M-V in C-PCM": -445.6}], "agreement": {"margin": 4.0, "all methods": {"on_each_member's_sign": {"agree": 9, "disagree": 0}, "on_each_pair's_order": {"agree": 31, "disagree": 0, "too_close_to_tell": 5}}, "PBE0-D3(BJ) against ωB97M-V": {"on_each_member's_sign": {"agree": 9, "disagree": 0}, "on_each_pair's_order": {"agree": 33, "disagree": 0, "too_close_to_tell": 3}, "mean_difference": 26.7, "mean_absolute_difference_as_percent_of_the_mean_size": 5.3, "mean_absolute_difference_in_changes_between_members_as_percent_of_their_mean_size": 5.3}, "r²SCAN-D4 against ωB97M-V": {"on_each_member's_sign": {"agree": 9, "disagree": 0}, "on_each_pair's_order": {"agree": 33, "disagree": 0, "too_close_to_tell": 3}, "mean_difference": 19.4, "mean_absolute_difference_as_percent_of_the_mean_size": 3.8, "mean_absolute_difference_in_changes_between_members_as_percent_of_their_mean_size": 2.9}, "LC-ωPBE-D3(BJ) against ωB97M-V": {"on_each_member's_sign": {"agree": 9, "disagree": 0}, "on_each_pair's_order": {"agree": 33, "disagree": 0, "too_close_to_tell": 3}, "mean_difference": 9.48, "mean_absolute_difference_as_percent_of_the_mean_size": 1.9, "mean_absolute_difference_in_changes_between_members_as_percent_of_their_mean_size": 3.6}, "ωB97M-V in C-PCM against ωB97M-V": {"on_each_member's_sign": {"agree": 9, "disagree": 0}, "on_each_pair's_order": {"agree": 31, "disagree": 0, "too_close_to_tell": 5}, "mean_difference": 2.37, "mean_absolute_difference_as_percent_of_the_mean_size": 0.5, "mean_absolute_difference_in_changes_between_members_as_percent_of_their_mean_size": 8.2}, "CCSD(T) against ωB97M-V": {"on_each_member's_sign": {"agree": 7, "disagree": 0}, "on_each_pair's_order": {"agree": 20, "disagree": 0, "too_close_to_tell": 1}, "mean_difference": -6.57, "mean_absolute_difference_as_percent_of_the_mean_size": 1.3, "mean_absolute_difference_in_changes_between_members_as_percent_of_their_mean_size": 4.4}}}]}